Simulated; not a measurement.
{"formula": "Rb2CePmSe4", "space_group": "P2/m", "property": "orbital make-up of the electronic states", "method": {"name": "r²SCAN+rVV10, with Löwdin's projections of the states", "program": "our DFT code", "known_error": "In our tests on 61 crystals, our DFT code and VASP agreed within 0.05 eV on a centre and 1 point on a share nine times in ten, but another choice of orbitals often changes a share by 10 to 60% of itself, and typically moves a centre by 0.1 eV, or by 0.3 for an early metal's d and 0.7 for a metal's p."}, "notes": ["Our DFT code projects the states on free atoms' orbitals, made orthogonal by Löwdin's method, and our own script averages over energy, so counts and shares are approximate.", "A shell's centre is the mean energy of the middle 80% of its filled states, over all its element's atoms, and its marks are the means around their 10% and 90% points. Its count includes its share of the bonds, so a formally empty shell has one too.", "Energies are from the valence-band top, and states are counted down to −12 eV, or −17 for Rb 4p, Ce 5d, Pm 5d and Se 4p. A shell may have gaps between its marks, so its centre is a mean and needn't be a level. Weight in a distant band can pull a mark far out, and the centre too.", "The shares of the highest filled and the lowest empty state are means over any states that are degenerate with them. Those within 0.3 eV can differ, since a flatter band nearby can outweigh that state.", "The rest of the states lies in shells that aren't named, such as most elements' outer s, or in no orbital, as between the atoms. Most metals' empty p shells aren't projected on, so their neighbours' counts and shares take in part of that weight.", "The d shells of Ce and Pm are wide enough to take in part of the neighbours' states, so their weight in the filled states can be too high.", "These states are calculated without spin–orbit coupling, which would split Ce 4f, Rb 4p and Se 4p.", "The remaining notes are on the crystal's structure and ground state.", "Pm is calculated as trivalent, with its 4f electrons held in the core, so their moment and levels are left out. Its PAW file is pslibrary's, regenerated with an added f projector that was set by agreement with VASP.", "r²SCAN leaves the 4f electron of trivalent Ce at the Fermi level, which can make an insulator a metal. A partly filled 4f shell has several states in r²SCAN, and a calculation can end in one that is up to 0.1 eV per atom above the lowest.", "r²SCAN+rVV10 can choose the wrong magnetic order, or give one to a crystal that really has none."], "caution": "The crystal's structure or ground state is in some doubt; see the notes after the results.", "values": {"filled_shells": {"Rb 4p": {"electrons_per_atom": 6.0, "centre_eV": -11.67, "lower_mark_eV": -12.1, "upper_mark_eV": -11.5}, "Ce 5d": {"electrons_per_atom": 1.7, "centre_eV": null, "lower_mark_eV": null, "upper_mark_eV": -2.4}, "Ce 4f": {"electrons_per_atom": 1.2, "centre_eV": -0.2, "lower_mark_eV": -2.1, "upper_mark_eV": 0.0}, "Pm 5d": {"electrons_per_atom": 1.8, "centre_eV": null, "lower_mark_eV": null, "upper_mark_eV": -2.4}, "Se 4p": {"electrons_per_atom": 4.9, "centre_eV": -2.66, "lower_mark_eV": -3.6, "upper_mark_eV": -1.9}}, "shares_within_0.3_eV_of_the_valence_band_top_percent": {"Ce 4f": 99}, "shares_within_0.3_eV_of_the_conduction_band_bottom_percent": {"Ce 4f": 81, "Pm 5d": 8, "Ce 5d": 5, "Se 4p": 3, "the rest": 4}, "shares_of_the_highest_filled_state_percent": {"Ce 4f": 100}, "shares_of_the_lowest_empty_state_percent": {"Pm 5d": 46, "Ce 5d": 30, "Se 4p": 6, "the rest": 18}}, "structure": {"cell": {"a": 7.533, "b": 4.348, "c": 8.282, "beta": 107.63}, "sites": [["Rb", "1a", 0, 0, 0], ["Rb", "1e", 0.5, 0.5, 0], ["Ce", "1f", 0, 0.5, 0.5], ["Pm", "1g", 0.5, 0, 0.5], ["Se", "2m", 0.2374, 0, 0.703], ["Se", "2n", 0.2688, 0.5, 0.2977]], "relaxed_in": "r²SCAN+rVV10", "starting_structure": "a calculated one from the Alexandria database"}, "ground_state": {"method": "r²SCAN+rVV10", "program": "our DFT code", "energy_above_hull_meV_per_atom": 0, "magnetic_order_without_the_4f_moments_of_Pm": "antiferromagnetic", "kind_of_order_is_decided_in_this_method": false}, "notes_on_the_results": {"notes": ["Part of Ce 5d lies far down, among the s bands, which pull its lower mark down to −11.7 eV, and can pull its centre too, which comes out at −3.75 eV, so neither is given as a value.", "Part of Pm 5d lies far down, among the s bands, which pull its lower mark down to −10.9 eV, and can pull its centre too, which comes out at −3.59 eV, so neither is given as a value.", "The highest energy at which Rb 4p holds most of the states is −11.26 eV, and the next band begins 7.05 eV above that.", "The remaining notes are on the crystal's structure and ground state.", "The magnetic order is undecided, since the lowest states are too close to rank with confidence.", "The gap depends on the order: in r²SCAN+rVV10 and on the same k-points, another state, with a net moment of 1.0 μB per formula unit, has a gap that is 0.05 eV narrower.", "Beside the open 4f shell of trivalent Ce, the gap in r²SCAN+rVV10 usually opens at the 4f levels, and one of this size was typically a third of HSE06's in our tests."]}, "run_times": {"this_property": ["Our DFT code, r²SCAN+rVV10 single point with density of states (16 atoms, 4×4×4 k-mesh, 392-point k-mesh for the density of states, spin-polarised): 68 s on 16 vCPUs (AMD EPYC)."]}}